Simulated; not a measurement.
{"formula": "Ho5Ir4Si10", "space_group": "P4/mbm", "property": "plasma frequency and Fermi velocity", "method": {"name": "r²SCAN", "program": "Our DFT code and BoltzTraP2 26.3.1", "known_error": "In our tests on 28 metals, its plasma frequencies missed the measured ones by 13% in the median and were mostly too high, most of all in the magnets Fe and FeSn, at 1.7 and 2.6 times the measured."}, "notes": ["BoltzTraP2 interpolated the bands from 106 irreducible k-points. The sums over the Fermi surface are at 300 K, without spin–orbit coupling. The plasma frequency is Drude's, unscreened. All electrons are taken to have one mean free path λ, which isn't calculated. Correlations that make electrons heavier are left out.", "The remaining notes are on the crystal's structure and ground state.", "Ho is calculated as trivalent, with its 4f electrons held in the core, so their moment and levels are left out. Its PAW file is pslibrary's, regenerated with an added f projector that was set by agreement with VASP.", "The ground state's values with spin–orbit coupling are our DFT code's without it, plus the changes that VASP finds in r²SCAN, since our DFT code can't add it with our PAW files that hold 4f electrons in the core."], "values": {"plasma_frequency_eV": 2.91, "rms_fermi_velocity_1e5_m_per_s": 4.04, "resistivity_times_mean_free_path_1e-16_ohm_m2": 25.2, "lowest_plasma_frequency_eV": 1.99, "highest_plasma_frequency_eV": 4.18, "resistivity_times_mean_free_path_along_best_axis_1e-16_ohm_m2": 13.0, "resistivity_times_mean_free_path_along_worst_axis_1e-16_ohm_m2": 47.1}, "structure": {"cell": {"a": 12.573, "c": 4.233}, "sites": [["Ho", "2a", 0, 0, 0], ["Ho", "4h", 0.1145, 0.6145, 0.5], ["Ho", "4h", 0.325, 0.825, 0.5], ["Ir", "8i", 0.0199, 0.2446, 0], ["Si", "4g", 0.4335, 0.9335, 0], ["Si", "8i", 0.1639, 0.7986, 0], ["Si", "8j", 0.0023, 0.157, 0.5]], "relaxed_in": "r²SCAN", "starting_structure": "a calculated one from the Materials Project"}, "ground_state": {"method": "r²SCAN", "program": "our DFT code", "energy_above_hull_meV_per_atom": 20, "magnetic_order_without_4f_moments": "none"}, "notes_on_the_results": {"notes": ["The plasma frequency is 1.99 eV in the ab plane and 4.18 along c, with a root mean square of 2.91. On their own k-mesh, these sums have 0.35 states per eV and atom at the Fermi level.", "The resistivity times λ is 47.1 × 10⁻¹⁶ Ω m² in the ab plane and 13.0 along c, with a harmonic mean of 25.2."]}, "run_times": {"this_property": ["Our DFT code, r²SCAN single point with band energies, 5 runs (38 atoms, 80 k-points): from 31 s (bands at 21 k-points) to 1.9 min (bands at 320 k-points) on 16 vCPUs (AMD EPYC), summing to 5.9 min.", "BoltzTraP2, band interpolation and Boltzmann transport, 3 runs (38 atoms, 15 bands): from 4 s (21 irreducible k-points) to 4 s (106 irreducible k-points) on 4 vCPUs (AMD EPYC), summing to 12 s.", "Together these used 95 vCPU-minutes."]}}